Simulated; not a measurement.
{"subject": "Diffusion of one Ti adatom at an A step (with a square microfacet) of Ru(0001)", "series": ["Adatoms at an A step (with a square microfacet) of Ru(0001), in which the adatom changes", "Ti adatoms at an A step (with a square microfacet) of metals' close-packed faces, in which the substrate's metal changes"], "substrate": "The cell has Ru₁₀₈ and one adatom, in 8.07 × 19.12 Å at 90°, and is 24.5 Å high. It was cut from the hcp crystal (a = 2.691 Å in PBEsol, and r²SCAN+rVV10's c/a of 1.577), with close-packed rows along x, and its lowest 54 atoms are held. The slab is the vicinal (1 0 -1 8) face, whose straight steps have no kinks and lie only four or five rows apart. The clean slab was relaxed in each semilocal method, also from one random shake, which found nothing lower by over 0.02 eV. No other reconstruction was tried, whatever the real face does.", "method": {"PBEsol": "Plane-wave PAW in the DFT code, with a cutoff of 420 eV (the middle of a smooth one), 4 × 2 k-points shifted off Γ, Gaussian smearing of 0.15 eV extrapolated to zero, and a dipole correction. Sites and saddles were run without spin, unless a test of each found a lower magnetic state. Each site and saddle is converged to 0.03 eV/Å on DFT's own forces, and each saddle's DFT curvature along its path is negative or nearly zero, unless a doubt says otherwise. Forces had an SCF tolerance of 1e-6 eV an atom, which is looser than the default. Each energy had the default, and the program's search for lower electronic states. In a magnetic slab that search keeps the order of the slab's moments.", "r²SCAN+rVV10": "Converged in the same way at its own lattice constant (+0.2%), with a cutoff of 450 eV. Its points began at PBEsol's, and it had no search of its own for other sites or paths.", "RPBE": "Converged in the same way at its own lattice constant (+1.6%), with a cutoff of 420 eV. Its points began at PBEsol's, and it had no search of its own for other sites or paths.", "search": "The learned potential PET-MAD-S v1.6.0 and then PET-OMAD-S v1.0.0, corrected to this case's 36 PBEsol points, proposed the structures. From 18 unlike places it found 5 sites and traced 3 paths between sites, and 2 exchanges with one surface atom, of which DFT followed the lowest if it came within about 0.6 eV of the hops. Every energy here is DFT's, but which sites a saddle joins, and the stability of each point in other directions, rest on that corrected potential.", "left_out": "The energies have no zero-point or thermal part, and no spin–orbit coupling. The cell is neutral, and the surface has no defects but those named."}, "known_errors": ["Against 5 measured barriers along steps, r²SCAN+rVV10's median error is 35% (0.27 eV), and against 10 measured Ehrlich–Schwoebel barriers it is 0.15 eV (120% of their mean size), with 0.68 eV the worst. PBEsol's are 39% and 136%, and RPBE's 30% and 98%. Always guessing the median measured value would err by 18% and 0.05 eV (44%), so both miss our marks. It was noticed afterwards that one measured descent probably counts from a trap at the step's brink. Counted so, r²SCAN+rVV10's median error falls to 0.10 eV (85%), which still misses. Real steps have kinks, at which descent can be easier. On flat faces, mostly of metals, r²SCAN+rVV10's barriers have a median error of 26% against 87 measurements, which misses our mark of 20%.", "Against 26 measured adsorption energies of metal atoms, nearly all on metals, r²SCAN+rVV10's median error is 26% (0.53 eV; always guessing the measured median gives 15%), and it binds too strongly in 21. That misses our mark of 10%.", "A harder search from other starts, begun on another potential, was made for 7 random cases of this sort (1 slower one had not ended, and may do worse). It changed none of 27 barriers by over 0.03 eV, and 1 more had a value in only one of the searches. Rearranged structures are only met by chance, and it met one over 0.1 eV below the usual search's lowest in none of those cases.", "In 4 random cases at steps, one more layer with a finer k-mesh and more vacuum changed barriers by a mean of 0.02 eV (4% of their mean size) and at most 0.05 eV, and adsorption energies by a mean of 0.01 eV (1% or less of their mean size) and at most 0.01 eV. It changed one case's Ehrlich–Schwoebel barriers by more, from +0.09 to -0.06 eV by a hop, and from -0.07 to -0.16 by exchange. Wider terraces weren't tried. "], "meanings": "An adsorption energy is from the clean slab and the free atom, and is negative where the atom binds. The terrace's hop runs along the step, between the first and second rows behind the edge's own. A barrier for descending counts from the lowest site at the brink, or from the terrace's if the brink has none. An Ehrlich–Schwoebel barrier is the descent's saddle less that of the terrace's hop. In an exchange the adatom takes the place of an atom of the edge, and pushes it out to the step's foot. Exchange on the terrace and along the foot isn't covered, though on some (100) faces it is the terrace's easier move.", "doubts": ["Some of these results are doubtful; see the notes after them."], "energies_eV": {"barrier for hopping on the terrace": {"PBEsol": 0.344, "r²SCAN+rVV10": 0.348, "RPBE": 0.324}, "barrier for hopping along the step's foot": {"PBEsol": 0.644, "r²SCAN+rVV10": 0.647, "RPBE": 0.601}, "barrier for descending by a hop": {"PBEsol": 0.634, "r²SCAN+rVV10": 0.633, "RPBE": 0.585}, "barrier for descending by exchange": {"PBEsol": 0.419, "r²SCAN+rVV10": 0.333, "RPBE": 0.33}, "adsorption energy at the step's foot": {"PBEsol": -7.501, "r²SCAN+rVV10": -6.629, "RPBE": -6.272}}, "agreement_between_methods": ["The barrier for hopping along the step's foot spans 0.046 eV among these 3 methods, or 7% of their mean size.", "The adsorption energy at the step's foot spans 1.229 eV among these 3 methods, or 18% of their mean size.", "Of descent by a hop and descent by exchange, descent by exchange is lower in PBEsol, r²SCAN+rVV10 and RPBE.", "They agree on the sign of each energy that more than one of them gives."], "rates_per_second": {"about": "At 25, 100, 250 and 400 °C, for crossing one copy of that saddle from the site that its barrier counts from, by transition-state theory with no tunnelling or recrossing. Every method takes PBEsol's prefactors, which treat the adatom alone, on a held slab, as a quantum harmonic oscillator. The prefactors haven't been checked against measurements, and an error of 0.1 eV in a barrier changes a rate 49-fold at 25 °C and 5.6-fold at 400 °C.", "hopping on the terrace": {"prefactor": "4.3e12, 4.3e12, 4.3e12, 4.2e12 (from vibrations of 3.2, 3.5 and 9.0 THz at the site, and 2.8 and 8.6 THz across the saddle)", "PBEsol": "6.6e6, 9.7e7, 2.1e9, 1.1e10", "r²SCAN+rVV10": "5.7e6, 8.5e7, 1.9e9, 1.1e10", "RPBE": "1.4e7, 1.8e8, 3.2e9, 1.6e10", "fastest_over_slowest": "2.5, 2.1, 1.7, 1.5"}, "hopping along the step's foot": {"prefactor": "4.6e12, 4.5e12, 4.5e12, 4.5e12 (from vibrations of 3.3, 3.5 and 7.8 THz at the site, and 2.3 and 8.4 THz across the saddle)", "PBEsol": "5.9e1, 9.1e3, 2.8e6, 6.8e7", "r²SCAN+rVV10": "5.3e1, 8.3e3, 2.7e6, 6.5e7", "RPBE": "3.2e2, 3.5e4, 7.4e6, 1.4e8", "fastest_over_slowest": "6, 4.2, 2.8, 2.2"}, "descending by a hop": {"prefactor": "2.9e12, 2.9e12, 2.9e12, 2.9e12 (from vibrations of 2.8, 3.6 and 8.8 THz at the site, and 3.8 and 8.1 THz across the saddle)", "PBEsol": "5.6e1, 7.9e3, 2.2e6, 5.2e7", "r²SCAN+rVV10": "5.8e1, 8.2e3, 2.3e6, 5.2e7", "RPBE": "3.8e2, 3.6e4, 6.7e6, 1.2e8", "fastest_over_slowest": "6.7, 4.6, 3, 2.3"}, "descending by exchange": {"prefactor": "4.3e12, 4.3e12, 4.3e12, 4.2e12 (assumed to be that for hopping on the terrace, so these rates may be tenfold off or more)", "PBEsol": "3.6e5, 9.4e6, 3.9e8, 3.1e9", "r²SCAN+rVV10": "1.0e7, 1.4e8, 2.6e9, 1.4e10", "RPBE": "1.1e7, 1.5e8, 2.8e9, 1.4e10", "fastest_over_slowest": "32, 16, 7.2, 4.6"}}, "sites_and_saddles_in_PBEsol": {"terrace site": {"nearest_neighbours_A": "1 Ru at 2.35, 2 Ru at 2.37", "distance_beyond_the_edge's_row_A": -3.0, "height_over_the_edge's_row_A": 1.79, "most_displaced_atom_of_the_slab": "Ru, by 0.09 Å", "adatom's_Hirshfeld_moment_muB": 0.0, "change_in_the_work_function_eV": -0.51, "atoms_around_the_adatom_A": "Ti 0.00 0.00 0.00; Ru 0.00 -1.20 -2.02; Ru 1.41 1.19 -1.49; Ru -1.41 1.19 -1.49; Ru 0.00 3.36 -1.08; Ru 2.70 -1.13 -2.04; Ru -2.70 -1.13 -2.04; Ru 0.00 0.85 -3.74"}, "saddle on the terrace": {"energy_over_the_terrace_site_eV": 0.344, "nearest_neighbours_A": "1 Ru at 2.32, 1 Ru at 2.34, 1 Ru at 2.45", "distance_beyond_the_edge's_row_A": -3.67, "height_over_the_edge's_row_A": 1.82, "most_displaced_atom_of_the_slab": "Ru, by 0.07 Å", "adatom's_Bader_charge_e": 1.02, "adatom's_Hirshfeld_moment_muB": 0.0, "change_in_the_work_function_eV": -0.49, "adatom's_rough_share_of_the_motion_along_the_path": 0.95, "atoms_around_the_adatom_A": "Ti 0.00 0.00 0.00; Ru 0.12 1.87 -1.37; Ru -1.27 -0.53 -1.89; Ru 1.48 -0.51 -1.88; Ru -2.59 1.83 -1.40; Ru 2.81 1.83 -1.41; Ru 0.11 -2.74 -2.42; Ru -1.24 1.51 -3.61; Ru 0.11 -0.76 -4.10; Ru 1.45 1.51 -3.61"}, "site at the brink": {"energy_over_the_terrace_site_eV": 0.383, "nearest_neighbours_A": "1 Ru at 2.31, 2 Ru at 2.36", "distance_beyond_the_edge's_row_A": -0.71, "height_over_the_edge's_row_A": 1.75, "most_displaced_atom_of_the_slab": "Ru, by 0.12 Å", "adatom's_Bader_charge_e": 0.96, "adatom's_Hirshfeld_moment_muB": 0.0, "change_in_the_work_function_eV": -0.49, "atoms_around_the_adatom_A": "Ti 0.00 0.00 0.00; Ru 0.00 -1.17 -1.99; Ru -1.41 1.17 -1.49; Ru 1.41 1.17 -1.49; Ru -2.70 -1.07 -2.00; Ru 2.70 -1.07 -2.00; Ru 0.00 0.90 -3.64"}, "saddle of the descent by a hop": {"energy_over_the_terrace_site_eV": 1.018, "nearest_neighbours_A": "2 Ru at 2.19", "distance_beyond_the_edge's_row_A": 0.77, "height_over_the_edge's_row_A": 1.53, "most_displaced_atom_of_the_slab": "Ru, by 0.09 Å", "adatom's_Bader_charge_e": 0.92, "adatom's_Hirshfeld_moment_muB": 0.0, "change_in_the_work_function_eV": -0.57, "adatom's_rough_share_of_the_motion_along_the_path": 0.97, "atoms_around_the_adatom_A": "Ti 0.00 0.00 0.00; Ru 1.42 -0.39 -1.62; Ru -1.42 -0.39 -1.62; Ru 0.00 -2.55 -2.09; Ru 0.00 -0.60 -3.77; Ru 1.35 1.72 -3.23; Ru -1.35 1.72 -3.23"}, "saddle of the descent by exchange": {"energy_over_the_terrace_site_eV": 0.802, "nearest_neighbours_A": "1 Ru at 2.14, 1 Ru at 2.39, 1 Ru at 2.55", "distance_beyond_the_edge's_row_A": -0.62, "height_over_the_edge's_row_A": 1.17, "most_displaced_atom_of_the_slab": "Ru, by 1.23 Å, with its neighbours 1 Ti at 2.14, 1 Ru at 2.42 Å", "adatom's_Bader_charge_e": 1.03, "adatom's_Hirshfeld_moment_muB": 0.0, "change_in_the_work_function_eV": -0.34, "adatom's_rough_share_of_the_motion_along_the_path": 0.34, "atoms_around_the_adatom_A": "Ti 0.00 0.00 0.00; Ru 0.73 1.90 -0.68; Ru -1.23 -1.42 -1.48; Ru 1.54 -1.41 -1.47; Ru -2.53 0.89 -0.96; Ru 2.92 0.82 -0.94; Ru -1.15 0.68 -3.07; Ru 1.48 0.69 -3.03; Ru 0.16 -1.61 -3.64; Ru 0.12 3.04 -2.72; Ru 0.16 -3.61 -1.97"}, "site at the step's foot": {"nearest_neighbours_A": "2 Ru at 2.42, 1 Ru at 2.57, 2 Ru at 2.70", "distance_beyond_the_edge's_row_A": 2.35, "height_over_the_edge's_row_A": -0.1, "most_displaced_atom_of_the_slab": "Ru, by 0.08 Å", "adatom's_Bader_charge_e": 1.12, "adatom's_Hirshfeld_moment_muB": 0.0, "change_in_the_work_function_eV": -0.22, "atoms_around_the_adatom_A": "Ti 0.00 0.00 0.00; Ru 1.38 -0.23 -1.97; Ru -1.38 -0.23 -1.97; Ru 0.00 2.09 -1.50; Ru 1.33 -2.31 -0.39; Ru -1.33 -2.31 -0.39; Ru 0.00 -2.51 -2.52; Ru 2.69 2.03 -1.55; Ru -2.69 2.03 -1.55; Ru 0.00 1.00 -3.90"}, "saddle along the step's foot": {"energy_over_the_terrace_site_eV": -0.366, "nearest_neighbours_A": "1 Ru at 2.21, 1 Ru at 2.61", "distance_beyond_the_edge's_row_A": 2.65, "height_over_the_edge's_row_A": -0.11, "most_displaced_atom_of_the_slab": "Ru, by 0.10 Å", "adatom's_Bader_charge_e": 1.11, "adatom's_Hirshfeld_moment_muB": 0.0, "change_in_the_work_function_eV": -0.24, "adatom's_rough_share_of_the_motion_along_the_path": 0.96, "atoms_around_the_adatom_A": "Ti 0.00 0.00 0.00; Ru 0.00 -0.55 -2.14; Ru 0.00 -2.57 -0.46; Ru -1.35 1.75 -1.55; Ru 1.35 1.75 -1.55; Ru -2.69 -0.49 -2.03; Ru 2.69 -0.49 -2.03; Ru -2.68 -2.59 -0.46; Ru 2.68 -2.59 -0.46; Ru -1.34 -2.81 -2.59; Ru 1.34 -2.81 -2.59; Ru 0.00 4.04 -1.11"}}, "clean_surface": {"work_function_eV": {"PBEsol": 4.84, "r²SCAN+rVV10": 4.81, "RPBE": 4.54}, "largest_Hirshfeld_moment_of_an_atom_muB": {"PBEsol": 0.0, "r²SCAN+rVV10": 1.0, "RPBE": 0.0}}, "free_atom": {"moment_muB": {"PBEsol": 4.0, "r²SCAN+rVV10": 4.0, "RPBE": 3.7}, "note": "Each is that method's lowest state, while the real atom has 2 unpaired electrons (by ASE's table)."}, "notes_on_the_results": {"doubts": ["The clean slab is magnetic in r²SCAN+rVV10 (up to 1.00 μB on an atom), but not in PBEsol and RPBE. That magnetism may be an error of the functional, which its values then carry."]}, "run_times": ["r²SCAN+rVV10 relaxation of a bulk metal in the DFT code (2 atoms): 12 s on 8 vCPUs (AMD EPYC).", "r²SCAN+rVV10 relaxation of a clean slab (108 atoms): 6,406 s on 16 vCPUs (AMD EPYC).", "PBEsol relaxation of a bulk metal in the DFT code (2 atoms): 8 s on 8 vCPUs (AMD EPYC).", "PBEsol relaxation of a clean slab, 2 runs (108 atoms): 129 to 625 s each on 16 vCPUs (AMD EPYC).", "search for sites and paths on the learned potential PET-MAD-S v1.6.0 (109 atoms): 410 s on 8 vCPUs (AMD EPYC).", "PBEsol single points that steer the search in the DFT code, 6 runs (109 atoms): 120 to 741 s each on 16 vCPUs (AMD EPYC, AMD EPYC 9755, Intel Xeon, Intel Xeon 6975P-C).", "search for sites and paths on the learned potential PET-OMAD-S v1.0.0, corrected to the DFT points so far, 3 runs (109 atoms): 161 to 425 s each on 8 vCPUs (AMD EPYC, Intel Xeon).", "PBEsol points that settle a minimum, and its search for lower states, in the DFT code, 3 runs (109 atoms): 992 to 1,425 s each on 16 vCPUs (AMD EPYC 9755).", "PBEsol points that settle a saddle, and its search for lower states, in the DFT code, 4 runs (109 atoms): 738 to 2,615 s each on 16 vCPUs (AMD EPYC, AMD EPYC 9755, Intel Xeon).", "PBEsol single point of a clean slab, with the search for lower states, in the DFT code (108 atoms): 435 s on 16 vCPUs (AMD EPYC).", "PBEsol states of a free atom in the DFT code (1 atoms): 24 s on 8 vCPUs (AMD EPYC).", "PBEsol single points for the adatom's vibrations in the DFT code, 6 runs (109 atoms): 422 to 683 s each on 16 vCPUs (AMD EPYC, Intel Xeon).", "r²SCAN+rVV10 single point of a clean slab, with the search for lower states, in the DFT code (108 atoms): 4,851 s on 16 vCPUs (AMD EPYC).", "r²SCAN+rVV10 states of a free atom in the DFT code (1 atoms): 146 s on 8 vCPUs (AMD EPYC).", "r²SCAN+rVV10 points that settle a minimum, and its search for lower states, in the DFT code, 3 runs (109 atoms): 4,421 to 6,646 s each on 32 vCPUs (AMD EPYC).", "r²SCAN+rVV10 points that settle a saddle, and its search for lower states, in the DFT code, 4 runs (109 atoms): 5,242 to 11,541 s each on 32 vCPUs (AMD EPYC, AMD EPYC 9755, Intel Xeon).", "RPBE relaxation of a bulk metal in the DFT code (2 atoms): 8 s on 8 vCPUs (AMD EPYC).", "RPBE relaxation of a clean slab, 2 runs (108 atoms): 229 to 538 s each on 16 vCPUs (AMD EPYC).", "RPBE single point of a clean slab, with the search for lower states, in the DFT code (108 atoms): 675 s on 16 vCPUs (AMD EPYC).", "RPBE states of a free atom in the DFT code (1 atoms): 65 s on 8 vCPUs (AMD EPYC).", "RPBE points that settle a minimum, and its search for lower states, in the DFT code, 3 runs (109 atoms): 749 to 1,483 s each on 16 vCPUs (AMD EPYC, AMD EPYC 9755, Intel Xeon).", "RPBE points that settle a saddle, and its search for lower states, in the DFT code, 4 runs (109 atoms): 1,181 to 3,334 s each on 16 vCPUs (AMD EPYC, AMD EPYC 9755, Intel Xeon)."]}